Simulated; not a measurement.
{"formula": "MnV2O6", "space_group": "P-31m", "property": "band gap", "method": {"name": "HSE06, without phonons or spin–orbit coupling", "program": "dft", "known_error": "In our tests on 44 magnetic insulators of 3d metals, HSE06 missed the measured gap, mostly an edge of absorption, by 0.7 eV on average, and was usually too wide."}, "notes": ["Whether the gap is direct is judged in the zone of the magnetic cell, which is twice as large as the crystal's primitive cell and folds its bands.", "The remaining notes are on the crystal's structure and ground state.", "r²SCAN+U can choose the wrong magnetic order, or give one to a crystal that really has none."], "caution": "The crystal's structure or ground state is in some doubt; see the notes after the results.", "values": {"band_gap_eV": 1.66, "gap_type": "indirect", "least_direct_gap_eV": 1.69, "sizes_of_the_largest_moments_within_atomic_spheres_μB": {"Mn": 4.11}}, "measured": ["Measured on MnV2O6 (C2/m): band gap 1.31 eV (powder, diffuse reflectance).", "Measured on MnV2O6 (C2/m): smallest direct gap 1.44 eV (powder, diffuse reflectance)."], "structure": {"cell": {"a": 4.855, "c": 4.514}, "sites": [["Mn", "1a", 0, 0, 0], ["V", "2d", "1/3", "2/3", 0.5], ["O", "6k", 0.358, 0, 0.2726]], "relaxed_in": "r²SCAN+U (U = 1.7 eV on Mn and 1 eV on V)", "starting_structure": "a calculated one from the Open Quantum Materials Database"}, "ground_state": {"method": "r²SCAN+U", "program": "dft", "energy_above_hull_meV_per_atom": 75, "band_gap_eV": 1.03, "magnetic_order": "antiferromagnetic"}, "notes_on_the_results": {"notes": ["The remaining notes are on the crystal's structure and ground state.", "The crystal lies 75 meV per atom above another structure of this formula, a measured one (COD 2002874) in space group C2/m."]}, "run_times": {"this_property": ["HSE06 single point with band energies (18 atoms, 48 k-points, bands at 6 k-points, spin-polarised): 33 s on 16 vCPUs (AMD EPYC)."]}}